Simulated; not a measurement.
{"formula": "Ca2Zn3Si", "space_group": "Fmmm", "property": "surface energy and work function", "of": {"face": "(0 0 1)", "termination": "half a plane of Ca, with ZnSi at 1.26 Å beneath it as cut"}, "method": {"name": "r²SCAN on a slab", "program": "dft", "known_error": "In our r²SCAN tests, work functions were 0.2 eV too low on average and up to 0.7 (37 faces of 16 crystals), and five elements' mean surface energies within 21% of measurement; compounds' are untested."}, "notes": ["The surface stress is rough: in our test on one face of a metal, it went from 0.8 to 1.9 N/m with the mesh and the thickness.", "The cut leaves half of one plane on each side, and a face that ends in a whole plane can have very different values.", "The cut breaks 24.4 Ca–Zn (3.13 to 3.14 Å), 12.2 Ca–Si (3.16 Å), 6.1 Ca–Ca (3.73 Å) and 6.1 Zn–Si (2.52 Å) bonds per nm², for the two new faces together.", "The slab is bare and stoichiometric. A learned potential (PET-OMat) chose its cut and starting positions, from which r²SCAN relaxed it, with its middle held. A reconstruction may have been missed, and no other thickness was tried."], "values": {"surface_energy_J_per_m2": 1.25, "work_function_eV": 2.13, "tensile_surface_stress_averaged_over_directions_N_per_m": 0.3, "outer_atoms_move_out_from_slab_middle_A": {"Ca": 0.16}}, "structure": {"cell": {"a": 7.467, "b": 8.794, "c": 15.146}, "sites": [["Ca", "8f", 0.25, 0.25, 0.25], ["Ca", "8g", 0.2429, 0, 0], ["Zn", "8i", 0, 0, 0.1691], ["Zn", "16m", 0, 0.2451, 0.4163], ["Si", "8i", 0, 0, 0.3354]], "relaxed_in": "r²SCAN", "starting_structure": "a calculated one from the Alexandria database", "slab": {"atoms": 48, "thickness_A": 15.1, "surface_cell": {"a": 7.47, "b": 8.79, "gamma": 90.0}}}, "ground_state": {"method": "r²SCAN", "program": "dft", "energy_above_hull_meV_per_atom": 40, "magnetic_order": "none"}, "notes_on_the_results": {"notes": ["Relaxing forms new Zn–Si bonds of 2.60 Å in place of severed ones.", "Another cut of this face gives 1.19 J/m², as the mean of its two sides.", "Another cut of this face gives 1.1 J/m²."]}, "run_times": {"this_property": ["The learned potential PET-OMat, first guess at the structure, which DFT may not use (12 atoms): 9 s on 4 vCPUs (Intel Xeon).", "The learned potential PET-OMat, screening and relaxations of candidate slabs, 4 runs (at most 112 atoms): from 80 s (1 face) to 8.4 min (13 faces) on 16 vCPUs, summing to 15 min.", "r²SCAN relaxation in a fixed cell, 6 runs (cell with vacuum): from 21 s (48 atoms, 25 k-points, 5 steps) to 87 s (48 atoms, 25 k-points, 4 steps) on 16 vCPUs, summing to 5.6 min.", "r²SCAN single point, 9 runs: from 26 s (12 atoms, 840 k-points) to 2.6 min (24 atoms, 504 k-points) on 16 vCPUs, summing to 9.7 min.", "r²SCAN single point (12 atoms, 910 k-points): 2.8 min on 4 vCPUs (Intel Xeon 6975P-C).", "Together these used 8.2 vCPU-hours.", "These runs were for 6 cuts of its faces together."]}}